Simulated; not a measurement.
{"formula": "AlN", "space_group": "P6_3mc", "property": "point defect", "of": {"defect": "In on Al's site"}, "method": {"name": "r²SCAN supercell at one k-point, searched from several starting structures in PBEsol, corrected for its size, and set against HSE06's band edges, with the energies of the states that are stable or nearly so from a larger supercell of 156 atoms", "program": "VASP 6.6.1, with our DFT code for the band edges and the permittivity, and pydefect 0.10.1 for the correction", "known_error": "This sort of defect wasn't checked systematically, but donors' levels deeper than 0.1 eV were 0.4 eV from measured ones on average, and anion vacancies' 0.6 eV; formation energies were 0.5 eV off for Schottky and Frenkel pairs, nearly all in halides, and a like calculation of neutral oxygen vacancies was 0.8 eV off; those tests had no larger supercell."}, "notes": ["Charges from +2 to −4 were calculated, in a supercell of 64 atoms whose images lie 9.6 Å apart. There, at one mean-value k-point, away from Γ, VASP relaxed 28 defect structures with PBEsol, and then, with r²SCAN, the best at each charge that the defect held. A relaxation stops, often at its first step in the second functional, once it is predicted to gain under 4 meV more in the first or 8 meV in the second, and that gain is counted. One that runs out of steps may have up to 50 meV left. The size correction (after Kumagai and Oba) uses a static permittivity of 7.7 to 9.1 by axis.", "N₂ is taken as no richer than at 1000 K and 1 bar, and all else is at 0 K.", "An electron that might trap itself beside it wasn't sought. Only the nearest neighbours are listed, so longer bonds may be left out. HSE06 often makes so wide a gap too narrow, by a few tenths of an eV or, in the widest, by over 2 eV, so levels may lie further from one edge or both than is given, and one just inside the true gap may be missed. The edges' error also passes into the formation energies of charged states, and of those with a shallow or localised carrier.", "The remaining notes are on the crystal's structure and ground state.", "The gap in r²SCAN is typically 20 to 30% too narrow, by our tests."], "caution": "Some of these results are doubtful; see the notes after them.", "structure": {"cell": {"a": 3.107, "c": 4.979}, "sites": [["Al", "2b", "1/3", "2/3", 0], ["N", "2b", "1/3", "2/3", 0.3816]], "relaxed_in": "r²SCAN", "starting_structure": "a measured one from the Crystallography Open Database"}, "values": {"host_band_gap_eV": 5.6, "stable_charges": [0], "transition_levels": [], "formation_energy_with_fermi_level_at_valence_band_top_eV": {"0": 1.55, "-1": 7.5, "-2": 12.98}, "formation_energy_with_fermi_level_in_mid_gap_eV": 1.55, "growth_for_these_energies": {"favours_the_defect": "most", "chemical_potentials_from_elements_at_0_K_eV": {"In": 0.0, "Al": -2.23}, "in_equilibrium_with": ["elemental In", "N₂ gas at 1000 K and 1 bar"]}}, "ground_state": {"method": "r²SCAN", "program": "our DFT code", "energy_above_hull_meV_per_atom": 0, "magnetic_order": "none"}, "notes_on_the_results": {"notes": ["Aligned by the mean electrostatic potential, HSE06's valence-band top lies 0.67 eV below r²SCAN's, and its conduction-band bottom 0.02 eV above r²SCAN's, whose gap is 4.91 eV with the supercell's settings. Unless it is said below, a deep level stays put while those edges move, so its depth changes by that edge's shift.", "With r²SCAN, VASP also relaxed the states that are stable or nearly so in a larger supercell, of 156 atoms whose images lie 12.3 Å apart, and corrected them likewise. That changed their energies by −0.02 eV at 0 and +0.11 eV at −2. The results include those changes, while the structures and any other state's energy are the first cell's. Counting from the valence-band top, the first cell alone gave no level in the gap.", "The defect is neutral at every Fermi level, with no level in the gap. No negative state was found to be stable in the gap (though the crossing (0/−2) lies only 0.12 eV inside the conduction band).", "At a charge of 0, it has 4 N at 2.08 to 2.10 Å, where Al had 4 N at 1.89 Å.", "At a charge of −2 it or the atoms near it can rearrange, but the best such structure that was found misses being stable by 0.24 eV where it comes nearest: it has 3 N at 2.22 Å, where Al had 4 N at 1.89 Å (of which 1 N is now 2.73 Å away), and one N atom has moved 0.9 Å away from the defect's site.", "With the Fermi level at the valence-band top, the formation energy is 4.71 eV at a charge of +2, 19.65 eV at −3 and 26.68 eV at −4. By these runs those charges are never stable, and in a larger cell the defect may not keep them.", "The functionals r²SCAN, HSE06 and DD-RSH-CAM disagree on whether this defect can turn negative (an acceptor level): in r²SCAN and HSE06 it is stable at a charge of 0; in DD-RSH-CAM at 0 and −2. A level counts here however deep it is, and needn't dope the crystal. No level has a value in two of them. These results aren't independent: each hybrid starts from r²SCAN's structures and spins and tries no other charge, and r²SCAN takes HSE06's band edges.", "Across a series of dopants on Al's site in this crystal, r²SCAN, HSE06 and DD-RSH-CAM mostly agree on the trend of the levels that all three give as values. Among 11 dopants, 52 pairs of those levels have the same charges and lie at least 5% of the gap apart in some functional, and all three put 49 of these pairs in the same order. That leaves out any level that one of them doesn't settle, on which they may agree less. On whether a dopant can turn positive, negative, both or neither anywhere in the gap, they agree for 10 of the 13 whose stable charges all three give.", "The remaining notes are on the crystal's structure and ground state.", "Only estimates put some other structures of this formula higher, so one may still be lower. They rest partly on a stored DFT result in our DFT code's r²SCAN, and partly on structures that a learned potential relaxed, and DFT didn't."]}, "run_times": {"this_property": ["Our DFT code, r²SCAN single point (4 atoms, 320 k-points): 4 s on 4 vCPUs (AMD EPYC).", "Our DFT code, HSE06 single point (4 atoms, 144 k-points): 3 s on 16 vCPUs (AMD EPYC).", "Our DFT code, r²SCAN single point with band energies (4 atoms, 600 k-points, bands at 4 k-points): 4 s on 4 vCPUs (AMD EPYC).", "Our DFT code, r²SCAN DFPT Γ-point phonons, permittivity and Born charges with their ground state (4 atoms, 320 k-points, further k-points of its own for the field's response): 8 s on 4 vCPUs (Intel Xeon).", "pydefect, finite-size charge corrections, 32 runs: 2 to 4 s each on 4 vCPUs, summing to 75 s.", "Its runs, timed or not, include those on the perfect crystal, and any on an element, but not those behind its hull of competing phases."]}}